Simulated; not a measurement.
{"formula": "Gd2Si2O7", "space_group": "C2/m", "property": "Mössbauer parameters", "of": {"nucleus": "155Gd"}, "method": {"name": "r²SCAN", "program": "dft", "known_error": "In our tests its isomer shifts missed 17 measured ones by 0.02 mm/s on average, of a range of 0.7."}, "notes": ["The parameters are for atoms at rest. Velocities are for the γ ray of 86.5 keV. The coupling is eQVzz, for the ground level's tabulated quadrupole moment Q of +1270 mb (Stone, IAEA, INDC(NDS)-0833, 2021).", "The isomer shift is against a source in SmPd₃, from the density at the nucleus by a straight line that is fitted to the measured shifts of 17 sites. Thirteen of those sites are in closely related silicides, and none is in an oxide. In our tests on three metals, Vzz was 0.4 to 1.6 times the measured one.", "Spin–orbit coupling is left out, which can move the gradients at and beside Gd. In our tests it moved some heavy elements' by next to nothing, and Bi's in Bi₂Se₃ by over half.", "The gradients are those of the magnetic state, whose order, uneven filling of the orbitals or slight distortion can give a site a gradient or an asymmetry that the structure's symmetry forbids.", "The remaining notes are on the crystal's structure and ground state.", "The gap in r²SCAN is typically 20 to 30% too narrow, by our tests.", "r²SCAN can choose the wrong magnetic order, or give one to a crystal that really has none."], "caution": "The crystal's structure or ground state is in some doubt; see the notes after the results.", "values": {"sites": {"Gd": {"isomer_shift_mm_per_s": 0.52, "quadrupole_coupling_mm_per_s": 8.68, "Vzz_1e21_V_per_m2": 19.7, "asymmetry": 0.58, "Vzz_axis": "at 76° to its shortest bond (to O)"}}}, "structure": {"cell": {"a": 6.979, "b": 9.116, "c": 4.748, "beta": 101.49}, "sites": [["Gd", "4g", 0, 0.3054, 0], ["Si", "4i", 0.2164, 0, 0.4146], ["O", "2c", 0, 0, 0.5], ["O", "4i", 0.3763, 0, 0.7136], ["O", "8j", 0.2358, 0.1469, 0.2257]], "relaxed_in": "r²SCAN", "starting_structure": "a calculated one from the Alexandria database"}, "ground_state": {"method": "r²SCAN", "program": "dft", "energy_above_hull_meV_per_atom": 9, "magnetic_order": "antiferromagnetic"}, "notes_on_the_results": {"notes": ["No hyperfine field is given, since in our tests at Eu and Gd its contact part was 3 to 8 times the whole measured field.", "The remaining notes are on the crystal's structure and ground state.", "The crystal lies 9 meV per atom above another structure of this formula, a measured one (COD 8103805) in space group P-1."]}, "run_times": {"this_property": ["r²SCAN single point with electric field gradients (11 atoms, 288 k-points, spin-polarised): 30 s on 16 vCPUs (AMD EPYC)."]}}